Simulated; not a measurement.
{"formula": "La2YSc", "space_group": "C2/m", "property": "Bader charges", "method": {"name": "r²SCAN, with Bader's analysis of the density", "program": "our DFT code", "known_error": "In our tests on over 100 crystals, our DFT code's and VASP's mean charges of an element differed by 0.01 e in the median, and by about 0.3 e at most, in perchlorates, where our DFT code's match a calculation with all the electrons."}, "notes": ["A Bader charge is not an oxidation state: in a salt it's usually smaller, and in an alloy it also counts how the atoms share the space.", "Our own script averages the atoms' charges, and gives any maximum of the density on a bond between two like atoms of a non-metal or metalloid to those atoms.", "Electrons between the atoms, as in an electride, count as an atom's unless the density has a maximum there."], "values": {"mean_charges_e": {"La": -0.06, "Y": 0.39, "Sc": -0.26}, "mean_basin_volumes_Å3": {"La": 34.9, "Y": 28.8, "Sc": 30.7}}, "structure": {"cell": {"a": 11.679, "b": 3.633, "c": 6.208, "beta": 100.86}, "sites": [["La", "4i", 0.2405, 0, 0.7425], ["Y", "2a", 0, 0, 0], ["Sc", "2d", 0, 0.5, 0.5]], "relaxed_in": "r²SCAN", "starting_structure": "a calculated one from the Alexandria database"}, "ground_state": {"method": "r²SCAN", "program": "our DFT code", "energy_above_hull_meV_per_atom": 65, "magnetic_order": "none"}, "run_times": {"this_property": ["Our DFT code, r²SCAN single point with Bader charges (4 atoms, 1,800 k-points): 16 s on 16 vCPUs (AMD EPYC)."]}}